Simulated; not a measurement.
{"formula": "HfV2", "space_group": "I4/mmm", "property": "optical response and colour of a metal", "method": {"name": "r²SCAN", "program": "dft", "known_error": "In our tests on 21 metals, its reflectance near 633 nm missed the measured one by 4 percentage points in the median, but by 19 to 28 in copper, TiN and AuAl₂, and in an earlier test by 38 in VN."}, "notes": ["The spectrum is that of independent particles, without local fields or spin–orbit coupling. The free electrons' damping isn't calculated, but taken as 0.1 eV. The transitions between bands are smeared by 0.1 eV, and their lifetimes, which would smooth peaks and dips, are left out.", "A reflectance is a flat surface's at normal incidence, and the colour is that of its mirror reflection in daylight. They and ε are means over polarisations. The film is free-standing and has that mean ε, and the sunlight is AM1.5G. The sphere is far smaller than the wavelength, and a value for a range is a mean over photon energy. The dip is the lowest clear local minimum from 390 to 750 nm, and its place is only rough.", "These are the figures of the magnetic order that is given, and can change much with that order. The plasma energy and colour can be far off if the moments are false. Its magnetic order, with its orbitals, has less symmetry than the structure, and so adds to any difference between polarisations. Domains, or warmth, would average that part out.", "The lowest plasmon is taken as the first energy at which ε₁ rises through zero with an ε₂ under 2, or under 5 if that zero is sharp. The strongest peak of energy loss can lie far higher. Over 8 eV ε₁ often grazes zero, so the plasmon can be many eV wide, and another zero could have counted. Its energy hasn't been tested against measurement.", "The remaining notes are on the crystal's structure and ground state.", "r²SCAN can give a metal moments that are too large, or that the real one lacks, and can choose the wrong order.", "r²SCAN's large moments on V made several metals' volumes over 5% too large in our tests."], "caution": "The crystal's structure or ground state is in some doubt; see the notes after the results.", "values": {"unscreened_plasma_energy_of_free_electrons_eV": 3.51, "polarisation_of_plasmon_and_onset": "across c", "lowest_plasmon_eV": 17.99, "interband_onset_eV": null, "reflectance_percent": {"450 nm": 49, "550 nm": 49, "633 nm": 49, "650 nm": 48}, "permittivity_at_633_nm": {"ε1": 7.4, "ε2": 20}, "dip_in_reflectance": {"wavelength_nm": 670, "reflectance_percent": 48}, "interband_ε2": {"0.5 eV": 50, "0.75 eV": 39, "1 eV": 32, "1.25 eV": 25, "1.5 eV": 20, "2 eV": 20, "3 eV": 16, "5 eV": 9.8}, "colour_CIELAB": {"L*": 76, "a*": 0, "b*": 1, "C*": 1}, "sunlight_absorbed_by_an_opaque_piece_percent": 46, "daylight_through_a_10_nm_film_percent": 23, "width_of_hyperbolic_range_eV": null, "absorption_of_a_small_sphere_in_water_um2_per_um3": {"400 to 700 nm": 13, "700 to 1350 nm": 5.9}, "mean_interband_ε2_from_800_to_2500_nm": 32}, "structure": {"cell": {"a": 3.239, "c": 9.898}, "sites": [["Hf", "2a", 0, 0, 0], ["V", "4e", 0, 0, 0.325]], "relaxed_in": "r²SCAN", "starting_structure": "a calculated one from the Alexandria database"}, "ground_state": {"method": "r²SCAN", "program": "dft", "energy_above_hull_meV_per_atom": 7, "magnetic_order": "antiferromagnetic"}, "notes_on_the_results": {"notes": ["The free electrons' plasma energy is 3.51 eV (3.7 across c and 3.2 along c). The plasmon is given for light polarised across c, where the crystal conducts best. That polarisation's ε₁ first rises through zero at 0.99 eV, but with an ε₂ of 33 that is too damped to count as a plasmon. The lowest zero that is sharp, or has little loss, is the plasmon at 17.99 eV.", "For light polarised across c, the ε₂ of the transitions between bands is already over 1 at 0.3 eV, the lowest energy that is looked at, so no onset is given. A clear window, in which it stays under 1 just above the plasmon, is looked for only where the plasmon lies under 5 eV.", "At 633 nm, depending on the polarisation, the reflectance runs from 44 to 54%, a contrast of 10 points.", "The absorption of a small sphere of it in water has no strong, clear peak between 0.5 and 5 eV, but rises to 56 μm² per μm³ by 5 eV. The sphere's plasmon needs ε₁ near −3.5 and a small ε₂.", "From 0.58 eV to 1.64 eV, ε₁ is negative for one polarisation and positive for another, and that is the widest of several such stretches. But to count as hyperbolic it has to be larger in size than ε₂ in both, and no such range is 0.05 eV wide. Within that stretch it comes nearest at 1.24 eV, where ε is −0.80 + 27i across c and −0.53 + 22i along c.", "The order of its spins splits polarisations that the structure makes alike, so its contrast between polarisations and any hyperbolic range may owe something to that order, and aren't given as values.", "The remaining notes are on the crystal's structure and ground state.", "In its magnetic order, a distortion strains the crystal by up to 1.6%, which is averaged out in the structure that is given."]}, "run_times": {"this_property": ["r²SCAN single point with independent-particle optics (6 atoms, 900 k-points, 450-point k-mesh for the optics, 116 bands, k·p interpolation between the k-points, spin-polarised): 3.1 min on 4 vCPUs (Intel Xeon)."]}}